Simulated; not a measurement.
{"formula": "Ti2Te", "space_group": "C2/m", "property": "magnetic moments under pressure", "method": {"name": "r²SCAN, from cells of slightly less and more volume with the shape and atoms relaxed, at 0 K", "program": "dft", "known_error": "In our tests of r²SCAN on three strongly magnetic metals, the net moment's fall with pressure was within 12% of the measured one in two of them, but three times too small in YFe₂, and in 29 crystals whose d ln m/d ln V was 1 or more, another meta-GGA found no magnetic order in half, and typically differed by a factor of two in the rest."}, "notes": ["The values leave out spin–orbit coupling.", "The remaining notes are on the crystal's structure and ground state.", "r²SCAN can give a metal moments that are too large, or that the real one lacks, and can choose the wrong order."], "caution": "The crystal's structure or ground state is in some doubt; see the notes after the results.", "values": {"log_moment_slope_with_log_volume": 6.45, "hydrostatic_bulk_modulus_GPa": 70.7}, "structure": {"cell": {"a": 14.3, "b": 3.676, "c": 9.449, "beta": 91.25}, "sites": [["Ti", "4i", 0.082, 0, 0.4198], ["Ti", "4i", 0.2106, 0, 0.1309], ["Ti", "4i", 0.262, 0, 0.6058], ["Ti", "4i", 0.4053, 0, 0.3632], ["Te", "4i", 0.1469, 0, 0.8537], ["Te", "4i", 0.4257, 0, 0.8036]], "relaxed_in": "r²SCAN", "starting_structure": "a calculated one from the Open Quantum Materials Database"}, "ground_state": {"method": "r²SCAN", "program": "dft", "energy_above_hull_meV_per_atom": 33, "magnetic_order": "antiferromagnetic"}, "notes_on_the_results": {"notes": ["With 2% less and more volume (steps of 0.02 in ln V), and the shape and atoms relaxed, in the same magnetic order, the pressure changes by +1.57 and −1.25 GPa, which is a bulk modulus of 70.7 GPa. Each 1% of volume changes a by 0.29%, b by 0.41% and c by 0.30%, and the angles too.", "The integral of the spin density's size, which is 0.39 μB per atom, changes by −9.71% when squeezed and by +16.07% when stretched, so d ln m/d ln V is 6.45.", "The remaining notes are on the crystal's structure and ground state.", "Learned potentials relaxed some other structures of this formula and put them higher, and DFT didn't calculate them, so one may still be lower."]}, "run_times": {"this_property": ["r²SCAN relaxation in a fixed cell, 9 runs (24 atoms, 198 k-points, spin-polarised): from 2.2 min (5 steps) to 3.8 min (7 steps) on 16 vCPUs (AMD EPYC), summing to 26 min."]}}